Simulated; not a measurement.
{"formula": "Ca3Al2TiSi3O13F2", "space_group": "P-1", "property": "refractive index and optical absorption", "method": {"name": "r²SCAN by independent particles, moved to HSE06's gap, without excitons, local fields, phonons or spin–orbit coupling", "program": "dft", "known_error": "In our tests on 54 crystals with direct gaps over 1.2 eV, it missed the refractive index measured below the gap by 3% on average, while Abbe numbers were about a quarter too high, and absorption near the edge was often only half the measured."}, "notes": ["The onsets share the error of HSE06's gap. In our tests on 35 oxides of early transition metals to which it gave over 4 eV, HSE06's gap was always wider than the measured one, mostly an edge of absorption, by 1.0 eV on average.", "The remaining notes are on the crystal's structure and ground state.", "In a wide-gap oxide of Ti, V, Nb, Ta, Mo or W, the gap in r²SCAN is typically 0 to 15% below the measured edge of absorption, by our tests."], "structure": {"cell": {"a": 5.369, "b": 6.97, "c": 14.681, "alpha": 83.85, "beta": 87.11, "gamma": 75.56}, "sites": [["Ca", "2i", 0.1133, 0.4738, 0.7746], ["Ca", "2i", 0.2191, 0.1965, 0.5541], ["Ca", "2i", 0.4421, 0.142, 0.1128], ["Al", "2i", 0.3334, 0.1678, 0.335], ["Al", "2i", 0.3336, 0.6683, 0.3356], ["Ti", "1a", 0, 0, 0], ["Ti", "1c", 0, 0.5, 0], ["Si", "2i", 0.0882, 0.9767, 0.767], ["Si", "2i", 0.2476, 0.6871, 0.5611], ["Si", "2i", 0.4221, 0.6451, 0.1107], ["O", "2i", 0.004, 0.1853, 0.6998], ["O", "2i", 0.0421, 0.184, 0.4136], ["O", "2i", 0.0997, 0.2264, 0.0222], ["O", "2i", 0.1192, 0.0326, 0.8707], ["O", "2i", 0.1235, 0.1568, 0.2357], ["O", "2i", 0.2111, 0.5126, 0.1082], ["O", "2i", 0.2173, 0.6362, 0.4568], ["O", "2i", 0.2975, 0.4983, 0.914], ["O", "2i", 0.3285, 0.4791, 0.629], ["O", "2i", 0.3534, 0.8454, 0.039], ["O", "2i", 0.377, 0.8465, 0.7429], ["O", "2i", 0.4529, 0.7002, 0.2139], ["O", "2i", 0.4582, 0.8213, 0.5647], ["F", "2i", 0.2458, 0.4405, 0.3121], ["F", "2i", 0.4215, 0.8958, 0.3587]], "relaxed_in": "r²SCAN", "starting_structure": "a calculated one from the Materials Project"}, "values": {"refractive_index_at_long_wavelengths": 1.74, "electronic_permittivity": 3.04, "refractive_index_at_589_nm": 1.77, "refractive_index_at_589_nm_by_polarisation": {"at 44° from c": 1.74, "at 43° from a": 1.76, "at 4° from b": 1.81}, "birefringence_at_long_wavelengths": 0.055, "birefringence_at_589_nm": 0.064, "abbe_number": 42, "onset_of_direct_absorption_at_1_per_μm_eV": 4.95, "onset_above_band_gap_eV": 0.06, "onset_of_direct_absorption_at_10_per_μm_eV": 5.23, "direct_absorption_at_589_nm_per_μm": 0, "efficiency_of_an_ideal_solar_cell_0.5_μm_thick_by_direct_absorption_percent": 0.0}, "ground_state": {"method": "r²SCAN", "program": "dft", "energy_above_hull_meV_per_atom": 4, "magnetic_order": "none"}, "notes_on_the_results": {"notes": ["Every transition is moved up by 1.24 eV, which makes the least direct gap 4.92 eV, as in HSE06. The band gap in HSE06 is 4.89 eV, and without phonons nothing is absorbed between the two.", "The transition across r²SCAN's least direct gap, at Γ, is forbidden or nearly so: its Kane energy 2|p|²/m is under 0.01 eV. The first transition at that point whose mean Kane energy is 1 eV or more lies 1.02 eV higher.", "Some polarisation reaches 1 per μm at 4.92 eV, and at 5.10 eV all of them do, a spread of 0.18 eV. The first polarisation lies at 7° from b and the last at 34° from a, 88° apart.", "Up to 12 eV, the mean ε₂, smoothed by 0.1 eV, has peaks of 1.9 at 5.7 eV and 3.4 at 10.6 eV."]}, "run_times": {"this_property": ["HSE06 single point with band energies (48 atoms, 12 k-points, bands at 7 k-points): 48 s on 16 vCPUs (AMD EPYC).", "r²SCAN single point with independent-particle optics (48 atoms, 40 k-points, 20-point k-mesh for the optics, 315 bands, k·p interpolation between the k-points): 81 s on 16 vCPUs (AMD EPYC).", "r²SCAN single point with independent-particle optics (48 atoms, 40 k-points, 1 k-point for the optics, 115 empty bands): 38 s on 16 vCPUs (AMD EPYC).", "Together these used 45 vCPU-minutes."]}}